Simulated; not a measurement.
{"formula": "Pd3Bi2As", "space_group": "Cmc2_1", "property": "relaxed structure and formation energy", "method": {"name": "r²SCAN", "program": "dft", "known_error": "On compounds other than oxides and halides in our tests, it missed measured formation enthalpies by 0.06 eV per atom and volumes by 1.6% on average. Its competing phases and elements may have used any of our builds. Put on one zero, their energies agreed within 0.13 meV per atom in nine of ten, but about one magnetic run in fifty ended in another state."}, "notes": ["A learned potential took the relaxation's first steps, and DFT finished it. No distortion of lower symmetry was looked for, except any that an order of spins or orbitals brings, so the crystal may be unstable against one.", "The values with spin–orbit coupling rest on a further run, with no atom moved. All the others leave it out. In our tests on four compounds of Pb, formation energies lay 0.12 eV per atom below measured enthalpies on average without the coupling, and 0.03 below with it.", "The hull is built from a list of measured and predicted phases of these elements, in the same method. Most of those were relaxed by a learned potential and then loosely by DFT, which in a few left the potential's cell as it was.", "In our tests the cohesive energies of 22 transition metals missed by 0.4 eV per atom on average, and a compound carries its elements' errors in proportion.", "Without spin–orbit coupling, which lowers free atoms of Tl, Pb, Bi and Po, the cohesive energy is too high.", "The states at the Fermi level are averaged over about 0.1 eV.", "A label such as Pd1 counts that element's sites, in the structure's order.", "The formation energy is relative to fcc Pd (ferromagnetic in r²SCAN, unlike the real metal; the moments lower that metal by about 10 meV per Pd atom), rhombohedral Bi and black As (not its usual form).", "Our list of phases has no other structure of this formula, so none was compared."], "values": {"formation_energy_eV_per_atom": -0.308, "energy_above_hull_meV_per_atom": 10, "cohesive_energy_eV_per_atom": 3.6, "band_gap_eV": 0.0, "states_at_fermi_level_per_eV_per_atom": 0.4, "unenhanced_sommerfeld_coefficient_mJ_per_K2_per_mol_of_atoms": 0.94, "density_g_per_cm3": 10.95, "volume_Å3_per_atom": 20.52, "magnetic_order": "none", "formation_energy_with_spin_orbit_eV_per_atom": -0.272, "band_gap_with_spin_orbit_eV": 0.0, "states_at_fermi_level_with_spin_orbit_per_eV_per_atom": 0.41, "dimensions_of_bonding": 3, "is_polar": true, "nearest_neighbours_Å": {"Pd–As": 2.52, "Pd–Bi": 2.79}, "neighbours": {"Pd1": "2 As at 2.52 and 2.67 Å, 4 Bi (2 at 2.86 and 2 at 2.88 Å) and 4 Pd (2 at 3.02 and 2 at 3.16 Å)", "Pd2": "2 As at 2.53 and 2.55 Å, 4 Bi (3 at 2.79 to 2.89 and 1 at 3.39 Å) and 4 Pd (2 at 2.99, 1 at 3.07 and 1 at 3.16 Å)", "Bi": "6 Pd (5 at 2.79 to 2.89 and 1 at 3.39 Å) and 1 As at 3.26 Å [1 more As at 3.91 Å]", "As": "6 Pd at 2.52 to 2.67 Å and 2 Bi at 3.26 Å"}, "shortest_distances_of_other_pairs_Å": {"Bi–Bi": 3.66}, "lowest_mixture_of_other_formulas": [{"formula": "PdBi", "space_group": "P6_3/mmc", "share_of_atoms": 0.667, "formation_energy_eV_per_atom": -0.298, "structure_is_from": "the Materials Project"}, {"formula": "PdAs2", "space_group": "Pa-3", "share_of_atoms": 0.182, "formation_energy_eV_per_atom": -0.345, "structure_is_from": "the Materials Project"}, {"formula": "Pd7As3", "space_group": "R-3", "share_of_atoms": 0.151, "formation_energy_eV_per_atom": -0.376, "structure_is_by_analogy": true}], "energy_above_that_mixture_meV_per_atom": 10}, "structure": {"cell": {"a": 12.307, "b": 6.839, "c": 5.852}, "sites": [["Pd", "4a", 0, 0.0533, 0], ["Pd", "8b", 0.1247, 0.4564, 0.0148], ["Bi", "8b", 0.1749, 0.1633, 0.7006], ["As", "4a", 0, 0.3039, 0.3149]], "relaxed_in": "r²SCAN", "before_relaxation": {"source": "a calculated one from the Alexandria database", "space_group": "Cmc2_1", "cell": {"a": 11.96, "b": 7.312, "c": 5.814}, "sites": [["Pd", "4a", 0, 0.009, 0], ["Pd", "8b", 0.1258, 0.4929, 0.0013], ["Bi", "8b", 0.1824, 0.1636, 0.7421], ["As", "4a", 0, 0.2959, 0.2628]]}}, "notes_on_the_results": {"notes": ["No lower state came from starting with parallel spins."]}, "run_times": {"relaxation_and_ground_state": ["The learned potential PET-MAD, first guess at the structure, which DFT may not use (12 atoms): 9 s on 4 vCPUs (Intel Xeon).", "r²SCAN single point, 4 runs (12 atoms): from 21 s (120 k-points, light settings) to 33 s (120 k-points, spin-polarised, light settings) on 4 vCPUs, summing to 1.7 min.", "r²SCAN single point (12 atoms, 360 k-points): 15 s on 16 vCPUs (AMD EPYC).", "r²SCAN relaxation (12 atoms, 160 k-points, 11 steps): 30 s on 16 vCPUs (AMD EPYC).", "r²SCAN single point with band energies (12 atoms, 200 k-points, bands at 166 k-points): 28 s on 16 vCPUs (AMD EPYC).", "r²SCAN single point with density of states (12 atoms, 90 k-points, 720-point k-mesh for the density of states): 19 s on 16 vCPUs (AMD EPYC).", "r²SCAN+SOC single point with density of states (12 atoms, 90 k-points, 720-point k-mesh for the density of states): 63 s on 16 vCPUs (AMD EPYC).", "Together these used 49 vCPU-minutes."]}}